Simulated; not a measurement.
{"material": "amorphous SiO₂/largely crystalline HfO₂ with an oxide layer of 75% V and 25% Y", "family": "dipole layers between amorphous silica and largely crystalline hafnia", "design": {"dopant": "V", "codopant": "Y", "share": 25}, "added_cations_1e14_per_cm2": {"V": 5.44, "Y": 1.81}, "method": "Learned potentials made this structure. NEP89 quenched the two films, and PET-MAD relaxed them, and then, with every mass set to 25 u, melted the middle of the stack at 5000 K, held it at 3200 K for 4.5 ps, cooled it to 1400 K in 9 ps and then to 100 K, and relaxed it. r²SCAN at 500 eV (PAW, Γ point, dipole correction) then relaxed it for up to 12 steps, towards 0.12 eV/Å. Atoms tagged 0 stayed where the potentials put them, and those tagged 2 moved as one body. The undoped stacks' and crystalline oxides' values were calculated beforehand in the DFT code, with the same PAW files. A threshold shift is the vacuum step of a blank, which is the same stack with a layer of HfO₂, less this stack's.", "check_against_measurements": "This method missed its check: for six elements, differences between mean shifts were 0.32 V off, where 0.25 was allowed and predicting no change gives 0.44. That supports a large change's direction, and not its size. The other quantities are unchecked. No measured shift was compared for V. Measured with Y alone, in other stacks: −0.14 V for 0.1 nm of its oxide, and −0.22 V for 0.7 nm (Zheng et al., IEEE Transactions on Electron Devices, 2022).", "limits": "There is no silicon channel, gate metal or fixed charge, and the layer was put at the interface by hand. The potentials have no explicit long-range electrostatics. PET-MAD's energies favour large dipoles more than r²SCAN's do, so it probably exaggerates differences between layers. The slab's free faces can set its gap. The melt's height is fixed by an assumed volume for each oxide, which the added thickness mostly repeats.", "note": "This is one small glass. Its step scatters from glass to glass by 0.6 to 1.2 V, depending on the layer, so only the mean of many is a prediction. A state's shares are as the DFT code divides it among the atoms, and another division would give other shares.", "zero_of_the_shifts": "The blank only adds HfO₂ to HfO₂, which should shift nothing, yet its vacuum step lies 0.26 ± 0.05 V from that of the stack with no layer, for an unknown cause. So the zero of these shifts is unsure by about that much, and those from the blank were mostly more negative than the measured ones.", "threshold_shift_of_all_cells_V": {"mean": -0.318, "standard_error": 0.074, "cells": 126, "mean_from_the_stack_with_no_layer": -0.05}, "r2SCAN": {"vacuum_step_hafnia_less_silica_eV": -2.116, "slab_gap_eV": 2.044, "highest_filled_state_shares": {"Si": 0.04, "O": 0.94, "Hf": 0.0, "V": 0.0, "Y": 0.01}, "lowest_empty_state_shares": {"Si": 0.0, "O": 0.25, "Hf": 0.02, "V": 0.73, "Y": 0.0}, "threshold_shift_V": 0.199, "largest_force_left_eV_per_angstrom": 0.118, "dopants": {"V": {"effective_coordination_number": 3.64, "oxygen_bond_angstrom": 1.713, "share_of_its_oxygens_on_Si": 0.09, "share_of_its_oxygens_on_Hf": 0.55}, "Y": {"effective_coordination_number": 5.2, "oxygen_bond_angstrom": 2.216, "share_of_its_oxygens_on_Si": 0.18, "share_of_its_oxygens_on_Hf": 0.55}}, "Si_O_Si_bridges": 46, "oxygens_on_one_Si": 4, "O_O_bonds": 0}, "structure_from_the_learned_potentials": {"cell_angstrom": [10.5, 10.5, 30.0], "elements": "Si Si O O Si O Si O O O O O Si O O O Si O O O O Si O O Si O O O O O Si O O O O O O Si O O Si O O O Si O O O O O O Si O Si O O O Si O Si Si O Si Si Si Si Si O Si O Si O O O O Hf O Hf O O Hf O O Hf Hf Hf O Hf Hf O Hf O O O O O O O O Hf Hf O O O Hf Hf O Hf O O O O O Hf O O Hf Hf O O O Hf O O O O O Hf O O O Hf Hf O O O O Hf Hf Hf O O O O O O V O O O O O Y O V V V O O V V O O O O O O O O Y", "tags": "11101100101010010100111100111001100011101110011100100000011110100000011022212222111112112111122221212221221222112112221111211121112221221121212111111111111111111111111111", "positions_angstrom": [[9.252, 7.066, 11.641], [9.968, 4.248, 11.462], [9.65, 7.46, 10.105], [8.092, 8.083, 7.842], [0.217, 2.816, 9.137], [1.562, 1.436, 15.917], [3.524, 4.917, 7.868], [3.116, 3.634, 6.923], [1.324, 9.844, 9.904], [4.098, 6.416, 5.376], [4.178, 3.43, 11.473], [0.769, 2.7, 5.947], [0.191, 0.154, 10.69], [2.774, 8.664, 6.346], [2.64, 6.227, 7.509], [7.667, 1.402, 9.746], [5.498, 5.743, 6.008], [0.384, 4.089, 10.118], [1.29, 6.825, 5.42], [4.812, 10.078, 5.94], [3.588, 8.705, 10.501], [4.437, 4.878, 10.73], [10.187, 5.733, 12.07], [3.143, 0.976, 10.572], [6.309, 0.128, 6.134], [5.06, 5.32, 7.515], [4.896, 8.768, 12.667], [4.202, 6.282, 11.52], [3.444, 4.73, 9.452], [6.863, 2.955, 7.577], [2.055, 2.389, 6.903], [5.24, 2.026, 9.484], [2.439, 7.783, 12.742], [10.346, 6.828, 7.761], [1.585, 2.335, 8.461], [8.13, 5.674, 8.855], [0.449, 0.548, 12.26], [8.02, 0.4, 10.96], [5.102, 1.062, 12.11], [6.619, 6.899, 5.952], [9.867, 1.618, 12.88], [9.254, 9.941, 10.548], [7.714, 6.517, 11.411], [3.594, 10.123, 8.375], [2.75, 7.057, 6.115], [8.425, 4.076, 10.957], [5.985, 4.86, 10.249], [6.873, 9.88, 11.441], [6.418, 1.572, 5.375], [9.166, 7.465, 5.52], [8.42, 1.323, 12.239], [3.431, 10.082, 6.769], [10.021, 4.987, 6.01], [7.791, 7.989, 6.235], [2.642, 0.963, 6.405], [6.151, 4.342, 5.401], [6.517, 0.387, 7.719], [3.771, 7.846, 11.884], [10.326, 1.595, 10.064], [2.942, 10.029, 9.85], [4.433, 1.913, 10.906], [9.66, 3.036, 7.93], [7.516, 5.283, 10.346], [9.029, 7.041, 8.682], [10.364, 6.546, 6.15], [6.956, 3.012, 5.944], [6.589, 1.735, 8.605], [8.534, 3.008, 5.548], [9.867, 3.431, 6.355], [10.313, 3.148, 12.593], [5.753, 10.14, 12.581], [7.341, 9.453, 5.682], [5.938, 7.388, 24.619], [8.33, 9.137, 22.612], [3.13, 0.387, 24.566], [5.465, 3.953, 19.372], [5.609, 2.138, 22.808], [9.747, 0.384, 23.097], [5.937, 0.388, 24.619], [3.081, 9.138, 22.609], [0.164, 7.44, 19.253], [3.812, 0.187, 17.766], [1.537, 1.911, 18.695], [2.782, 2.113, 20.48], [3.069, 1.996, 17.083], [7.082, 9.137, 24.196], [2.266, 8.256, 16.532], [8.035, 2.187, 20.504], [4.496, 7.388, 23.092], [4.221, 5.565, 19.064], [2.676, 9.152, 20.526], [9.352, 2.035, 19.011], [6.881, 0.518, 20.694], [5.609, 5.637, 22.807], [3.08, 2.138, 22.61], [0.688, 0.384, 24.622], [3.08, 5.641, 22.61], [4.24, 3.846, 20.998], [8.378, 3.888, 24.571], [8.088, 5.644, 20.576], [1.833, 5.634, 24.197], [5.937, 3.888, 24.621], [0.358, 9.136, 22.809], [3.66, 8.554, 18.916], [7.083, 5.637, 24.197], [1.833, 2.135, 24.197], [9.87, 7.454, 17.118], [7.082, 2.136, 24.197], [0.688, 3.885, 24.625], [3.128, 3.887, 24.565], [6.914, 7.293, 20.597], [4.217, 7.365, 20.979], [8.33, 2.138, 22.613], [5.329, 7.365, 19.155], [1.633, 7.307, 20.703], [3.13, 7.388, 24.568], [9.746, 7.385, 23.097], [4.497, 3.888, 23.093], [1.592, 0.45, 20.764], [9.413, 3.934, 20.948], [6.89, 3.998, 20.785], [2.819, 5.652, 20.497], [0.358, 5.635, 22.81], [1.45, 5.872, 18.542], [6.426, 0.221, 16.986], [9.475, 7.338, 20.93], [0.357, 2.136, 22.812], [5.498, 0.583, 19.013], [7.405, 7.833, 17.303], [4.156, 0.389, 20.722], [0.69, 7.385, 24.622], [1.834, 9.134, 24.196], [9.746, 3.885, 23.098], [9.092, 9.154, 19.007], [8.379, 7.388, 24.572], [8.379, 0.386, 24.57], [4.112, 2.441, 18.879], [7.81, 9.197, 20.559], [4.497, 0.389, 23.094], [0.08, 0.391, 19.283], [5.608, 9.138, 22.806], [9.403, 0.356, 20.968], [8.33, 5.639, 22.612], [4.821, 7.506, 17.103], [8.694, 9.162, 15.403], [8.079, 5.372, 16.164], [5.488, 0.365, 15.584], [10.021, 10.48, 17.149], [0.299, 4.129, 16.864], [4.62, 1.854, 15.732], [9.613, 8.071, 12.796], [4.306, 9.652, 15.501], [0.139, 3.79, 19.056], [0.827, 9.689, 14.78], [0.23, 0.469, 15.569], [8.87, 8.883, 16.955], [1.612, 5.129, 16.784], [1.157, 9.16, 19.058], [1.464, 5.942, 15.349], [3.697, 8.784, 17.028], [8.092, 6.217, 17.481], [6.618, 2.307, 18.921], [9.281, 5.715, 18.875], [9.744, 1.424, 14.491], [1.754, 3.909, 20.53], [2.944, 4.032, 16.83], [6.767, 5.56, 18.63], [6.331, 0.043, 14.071], [6.209, 9.215, 19.209], [0.837, 7.614, 14.013]]}, "structure_after_r2SCAN": {"cell_angstrom": [10.5, 10.5, 30.0], "elements": "Si Si O O Si O Si O O O O O Si O O O Si O O O O Si O O Si O O O O O Si O O O O O O Si O O Si O O O Si O O O O O O Si O Si O O O Si O Si Si O Si Si Si Si Si O Si O Si O O O O Hf O Hf O O Hf O O Hf Hf Hf O Hf Hf O Hf O O O O O O O O Hf Hf O O O Hf Hf O Hf O O O O O Hf O O Hf Hf O O O Hf O O O O O Hf O O O Hf Hf O O O O Hf Hf Hf O O O O O O V O O O O O Y O V V V O O V V O O O O O O O O Y", "tags": "11101100101010010100111100111001100011101110011100100000011110100000011022212222111112112111122221212221221222112112221111211121112221221121212111111111111111111111111111", "positions_angstrom": [[9.217, 6.987, 11.639], [9.936, 4.148, 11.489], [9.652, 7.395, 10.124], [8.092, 8.083, 7.842], [0.209, 2.779, 9.134], [1.493, 1.04, 15.896], [3.524, 4.917, 7.868], [3.116, 3.634, 6.923], [1.303, 9.79, 9.851], [4.098, 6.416, 5.376], [4.168, 3.366, 11.457], [0.769, 2.7, 5.947], [0.159, 0.088, 10.63], [2.774, 8.664, 6.346], [2.64, 6.227, 7.509], [7.642, 1.38, 9.762], [5.498, 5.743, 6.008], [0.383, 4.01, 10.171], [1.29, 6.825, 5.42], [4.812, 10.078, 5.94], [3.544, 8.628, 10.463], [4.449, 4.805, 10.704], [10.15, 5.642, 12.113], [3.132, 0.902, 10.586], [6.309, 0.128, 6.134], [5.06, 5.32, 7.515], [4.839, 8.701, 12.623], [4.255, 6.216, 11.486], [3.434, 4.7, 9.446], [6.863, 2.955, 7.577], [2.055, 2.389, 6.903], [5.219, 1.992, 9.468], [2.421, 7.608, 12.686], [10.346, 6.828, 7.761], [1.585, 2.335, 8.461], [8.13, 5.674, 8.855], [0.429, 0.457, 12.205], [7.983, 0.32, 10.927], [5.118, 0.997, 12.087], [6.619, 6.899, 5.952], [9.839, 1.481, 12.871], [9.219, 9.878, 10.485], [7.69, 6.437, 11.406], [3.594, 10.123, 8.375], [2.75, 7.057, 6.115], [8.411, 4.015, 10.937], [5.99, 4.765, 10.209], [6.84, 9.782, 11.394], [6.418, 1.572, 5.375], [9.166, 7.465, 5.52], [8.388, 1.201, 12.234], [3.431, 10.082, 6.769], [10.021, 4.987, 6.01], [7.791, 7.989, 6.235], [2.642, 0.963, 6.405], [6.151, 4.342, 5.401], [6.517, 0.387, 7.719], [3.751, 7.753, 11.83], [10.302, 1.53, 10.013], [2.919, 9.973, 9.83], [4.422, 1.849, 10.89], [9.66, 3.036, 7.93], [7.509, 5.224, 10.317], [9.029, 7.041, 8.682], [10.364, 6.546, 6.15], [6.956, 3.012, 5.944], [6.589, 1.735, 8.605], [8.534, 3.008, 5.548], [9.867, 3.431, 6.355], [10.242, 3.037, 12.627], [5.721, 10.05, 12.533], [7.341, 9.453, 5.682], [5.782, 7.018, 24.594], [8.175, 8.767, 22.586], [2.975, 0.018, 24.541], [5.344, 3.588, 19.348], [5.453, 1.768, 22.783], [9.592, 0.014, 23.072], [5.782, 0.018, 24.594], [2.925, 8.769, 22.584], [0.054, 7.078, 19.229], [3.725, -0.169, 17.726], [1.43, 1.545, 18.668], [2.659, 1.748, 20.45], [2.971, 1.649, 17.054], [6.926, 8.767, 24.171], [2.204, 7.942, 16.521], [7.913, 1.823, 20.474], [4.34, 7.018, 23.067], [4.123, 5.21, 19.055], [2.56, 8.788, 20.494], [9.244, 1.665, 18.994], [6.765, 0.15, 20.668], [5.453, 5.267, 22.782], [2.924, 1.769, 22.585], [0.533, 0.015, 24.597], [2.924, 5.271, 22.585], [4.114, 3.475, 20.971], [8.223, 3.519, 24.546], [7.973, 5.275, 20.539], [1.678, 5.265, 24.172], [5.782, 3.519, 24.596], [0.203, 8.766, 22.784], [3.576, 8.216, 18.89], [6.927, 5.267, 24.172], [1.678, 1.766, 24.172], [9.784, 7.101, 17.078], [6.927, 1.767, 24.172], [0.532, 3.516, 24.6], [2.973, 3.518, 24.54], [6.793, 6.919, 20.562], [4.08, 7.007, 20.957], [8.174, 1.769, 22.588], [5.221, 7.01, 19.127], [1.504, 6.937, 20.683], [2.974, 7.018, 24.543], [9.59, 7.016, 23.072], [4.341, 3.519, 23.068], [1.464, 0.091, 20.744], [9.288, 3.572, 20.911], [6.763, 3.639, 20.758], [2.698, 5.294, 20.466], [0.202, 5.266, 22.785], [1.364, 5.523, 18.509], [6.37, -0.104, 16.979], [9.347, 6.973, 20.905], [0.202, 1.766, 22.787], [5.398, 0.213, 18.993], [7.328, 7.467, 17.23], [4.03, 0.019, 20.702], [0.534, 7.016, 24.597], [1.679, 8.764, 24.171], [9.59, 3.515, 23.073], [8.995, 8.781, 18.971], [8.223, 7.018, 24.547], [8.224, 0.016, 24.545], [4.003, 2.067, 18.861], [7.705, 8.827, 20.523], [4.342, 0.019, 23.069], [-0.028, 0.022, 19.256], [5.452, 8.769, 22.781], [9.276, -0.029, 20.939], [8.174, 5.27, 22.587], [4.746, 7.146, 17.09], [8.627, 8.862, 15.364], [8.017, 5.013, 16.129], [5.431, 0.058, 15.579], [9.955, 10.106, 17.115], [0.225, 3.805, 16.815], [4.523, 1.517, 15.726], [9.59, 7.976, 12.799], [4.298, 9.286, 15.469], [0.035, 3.418, 19.002], [0.741, 9.341, 14.712], [0.14, 0.106, 15.516], [8.794, 8.533, 16.909], [1.551, 4.791, 16.753], [1.058, 8.792, 19.041], [1.441, 5.631, 15.33], [3.645, 8.452, 16.993], [7.993, 5.861, 17.446], [6.506, 1.941, 18.908], [9.183, 5.36, 18.838], [9.731, 1.17, 14.47], [1.632, 3.547, 20.486], [2.878, 3.687, 16.835], [6.676, 5.189, 18.581], [6.28, -0.13, 14.056], [6.126, 8.851, 19.172], [0.814, 7.264, 13.891]]}, "run_times": ["melt and quench of 2 cells with the learned potential PET-MAD, 64 runs (170 atoms): 2,615 to 6,395 s each on 4 vCPUs (AMD EPYC, Intel Xeon).", "r²SCAN relaxation, 128 runs (170 atoms): 99 to 728 s each on 16 vCPUs (AMD EPYC, Intel Xeon).", "HSE06 single point, 4 runs (170 atoms): 606 to 1,028 s each on 16 vCPUs (AMD EPYC, Intel Xeon)."]}